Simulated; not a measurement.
{"series": "Exchange of NiPr2 in SiH3(NiPr2) with a co-reactant, in the gas", "what_changes": "the co-reactant", "about": "These values are gathered from the members' own records, and the series may have further members that aren't given here. A pair of members is compared in the methods that have both. The methods disagree on it if two put it in opposite orders, each by more than any stated margin, and it's otherwise too close to tell if one is within that margin. Signs are counted likewise. A percentage is null where the mean size is within the margin. Agreement between methods doesn't show that they're right.", "quantities": [{"quantity": "the reaction's enthalpy at 298 K, in kJ/mol", "methods_and_checks": ["Single points, in Gaussian bases, on PBE0-D3(BJ) structures, with shared vibrational and spin–orbit terms. CCSD(T) is in a triple-zeta basis, with MP2's correction to quadruple zeta. A member may never have been made. The check that follows covers only the members that are marked as within it. On 30 measured exchange enthalpies (nearly all the mean, per ligand, of replacing all of a centre's halides, methyls or hydrides with HF or water), ωB97M-V is off by a mean of 5 kJ/mol (11%), and passes the marks that were set beforehand."], "members": [{"member": "HF, which leaves F on the centre and gives H–NiPr2", "ωB97M-V": -86.1, "PBE0-D3(BJ)": -80.2, "r²SCAN-D4": -90.7, "ωB97M(2)": -86.8, "CCSD(T)": -87.1}, {"member": "NH3, which leaves NH2 on the centre and gives H–NiPr2", "ωB97M-V": -6.1, "PBE0-D3(BJ)": -5.7, "r²SCAN-D4": -8.0, "ωB97M(2)": -6.5, "CCSD(T)": -6.0}, {"member": "H2O, which leaves OH on the centre and gives H–NiPr2", "ωB97M-V": -44.2, "PBE0-D3(BJ)": -41.0, "r²SCAN-D4": -48.2, "ωB97M(2)": -45.1, "CCSD(T)": -45.0}], "agreement": {"margin": 4.0, "all methods": {"on_each_member's_sign": {"agree": 3, "disagree": 0}, "on_each_pair's_order": {"agree": 3, "disagree": 0}}, "PBE0-D3(BJ) against ωB97M-V": {"on_each_member's_sign": {"agree": 3, "disagree": 0}, "on_each_pair's_order": {"agree": 3, "disagree": 0}, "mean_difference": 3.17, "mean_absolute_difference_as_percent_of_the_mean_size": 7.0, "mean_absolute_difference_in_changes_between_members_as_percent_of_their_mean_size": 6.9}, "r²SCAN-D4 against ωB97M-V": {"on_each_member's_sign": {"agree": 3, "disagree": 0}, "on_each_pair's_order": {"agree": 3, "disagree": 0}, "mean_difference": -3.5, "mean_absolute_difference_as_percent_of_the_mean_size": 7.7, "mean_absolute_difference_in_changes_between_members_as_percent_of_their_mean_size": 3.4}, "ωB97M(2) against ωB97M-V": {"on_each_member's_sign": {"agree": 3, "disagree": 0}, "on_each_pair's_order": {"agree": 3, "disagree": 0}, "mean_difference": -0.667, "mean_absolute_difference_as_percent_of_the_mean_size": 1.5, "mean_absolute_difference_in_changes_between_members_as_percent_of_their_mean_size": 0.6}, "CCSD(T) against ωB97M-V": {"on_each_member's_sign": {"agree": 3, "disagree": 0}, "on_each_pair's_order": {"agree": 3, "disagree": 0}, "mean_difference": -0.567, "mean_absolute_difference_as_percent_of_the_mean_size": 1.4, "mean_absolute_difference_in_changes_between_members_as_percent_of_their_mean_size": 1.4}}}, {"quantity": "the saddle point's enthalpy over the separate reactants at 298 K, in kJ/mol", "methods_and_checks": ["Single points, in Gaussian bases, on PBE0-D3(BJ) structures, with shared vibrational and spin–orbit terms. CCSD(T) is in a triple-zeta basis, with MP2's correction to quadruple zeta. A member may never have been made. The check that follows covers only the members that are marked as within it. A check on 9 measured activation energies (of β-hydride elimination from alkyls of B, Al and Ga, and of the decay of SiH4, Si2H6 and GeH4) missed its marks, as only 5 gave a saddle in PBE0. With ωB97M-V added for such saddles, 9 of the same cases give one, and ωB97M-V is off by a mean of 10 kJ/mol (6.3%), and most on Si2H6, whose saddle lies under its products. Its changes between like molecules are 83% off, and too few are clear for a verdict. Any complex of the two reactants isn't calculated here. Where a Lewis acid meets a base such as NH3 or H2O, the barrier from their complex can be higher by 100 kJ/mol or more."], "members": [{"member": "HF, which leaves F on the centre and gives H–NiPr2", "ωB97M-V": 5.2, "PBE0-D3(BJ)": 3.5, "r²SCAN-D4": -4.1, "ωB97M(2)": 8.4, "CCSD(T)": 14.2}, {"member": "NH3, which leaves NH2 on the centre and gives H–NiPr2", "ωB97M-V": 116.8, "PBE0-D3(BJ)": 103.6, "r²SCAN-D4": 103.1, "ωB97M(2)": 120.0, "CCSD(T)": 119.4}, {"member": "H2O, which leaves OH on the centre and gives H–NiPr2", "ωB97M-V": 68.6, "PBE0-D3(BJ)": 61.9, "r²SCAN-D4": 56.8, "ωB97M(2)": 71.4, "CCSD(T)": 73.3}], "agreement": {"margin": 4.0, "all methods": {"on_each_member's_sign": {"agree": 2, "disagree": 1}, "on_each_pair's_order": {"agree": 3, "disagree": 0}}, "PBE0-D3(BJ) against ωB97M-V": {"on_each_member's_sign": {"agree": 2, "disagree": 0, "too_close_to_tell": 1}, "on_each_pair's_order": {"agree": 3, "disagree": 0}, "mean_difference": -7.2, "mean_absolute_difference_as_percent_of_the_mean_size": 11.3, "mean_absolute_difference_in_changes_between_members_as_percent_of_their_mean_size": 10.3}, "r²SCAN-D4 against ωB97M-V": {"on_each_member's_sign": {"agree": 2, "disagree": 1}, "on_each_pair's_order": {"agree": 3, "disagree": 0}, "mean_difference": -11.6, "mean_absolute_difference_as_percent_of_the_mean_size": 18.3, "mean_absolute_difference_in_changes_between_members_as_percent_of_their_mean_size": 3.9}, "ωB97M(2) against ωB97M-V": {"on_each_member's_sign": {"agree": 3, "disagree": 0}, "on_each_pair's_order": {"agree": 3, "disagree": 0}, "mean_difference": 3.07, "mean_absolute_difference_as_percent_of_the_mean_size": 4.8, "mean_absolute_difference_in_changes_between_members_as_percent_of_their_mean_size": 0.4}, "CCSD(T) against ωB97M-V": {"on_each_member's_sign": {"agree": 3, "disagree": 0}, "on_each_pair's_order": {"agree": 3, "disagree": 0}, "mean_difference": 5.43, "mean_absolute_difference_as_percent_of_the_mean_size": 8.6, "mean_absolute_difference_in_changes_between_members_as_percent_of_their_mean_size": 5.7}}}]}